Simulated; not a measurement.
{"formula": "TlBa2ReN4", "space_group": "P2_1/m", "property": "relaxed structure and formation energy", "method": {"name": "r²SCAN", "program": "our DFT code", "known_error": "On compounds other than oxides and halides in our tests, it missed measured formation enthalpies by 0.06 eV per atom and volumes by 1.6% on average. Its competing phases and elements may have used any of our builds. Put on one zero, their energies agreed within 0.13 meV per atom in nine of ten, but about one magnetic run in fifty ended in another state."}, "notes": ["A learned potential took the relaxation's first steps, and DFT finished it. No distortion of lower symmetry was looked for, except any that an order of spins or orbitals brings, so the crystal may be unstable against one.", "The values with spin–orbit coupling rest on a further run, with no atom moved. All the others leave it out. In our tests on six compounds, our DFT code and VASP differed by 0.01 eV per atom on average in the coupling's effect on the formation energy.", "The hull is built from a list of measured and predicted phases of these elements, in the same method. Most of those were relaxed by a learned potential and then loosely by DFT, which in a few left the potential's cell as it was.", "In our tests the cohesive energies of 22 transition metals missed by 0.4 eV per atom on average, and a compound carries its elements' errors in proportion.", "Without spin–orbit coupling, which lowers free atoms of Tl, Pb, Bi and Po, the cohesive energy is too high.", "A label such as Ba1 counts that element's sites, in the structure's order.", "Our list of phases has no other structure of this formula, so none was compared.", "The gap in r²SCAN is typically 20 to 30% too narrow, by our tests."], "values": {"formation_energy_eV_per_atom": -0.758, "energy_above_hull_meV_per_atom": 0, "cohesive_energy_eV_per_atom": 4.87, "band_gap_eV": 2.27, "gap_is_direct": false, "least_direct_gap_eV": 2.57, "density_g_per_cm3": 7.45, "volume_Å3_per_atom": 20.09, "magnetic_order": "none", "formation_energy_with_spin_orbit_eV_per_atom": -0.738, "band_gap_with_spin_orbit_eV": 2.19, "least_direct_gap_with_spin_orbit_eV": 2.39, "dimensions_of_bonding": 3, "is_polar": false, "nearest_neighbours_Å": {"Re–N": 1.79, "Tl–N": 2.43, "Ba–N": 2.7}, "neighbours": {"Tl": "3 N (1 at 2.43 and 2 at 2.53 Å) [distorted TlN₃ trigonal pyramid]", "Ba1": "7 N (5 at 2.70 to 2.96 and 2 at 3.70 Å), 4 Tl (1 at 3.49, 2 at 3.64 and 1 at 3.68 Å) and 1 Re at 3.56 Å", "Ba2": "9 N at 2.80 to 3.41 Å", "Re": "4 N (1 at 1.79 and 3 at 1.82 Å) [ReN₄ tetrahedron]", "N1": "1 Re at 1.79 Å and 4 Ba (1 at 2.70, 1 at 2.86 and 2 at 3.70 Å)", "N2": "1 Re at 1.82 Å, 1 Tl at 2.43 Å (Re–N–Tl 158°) and 4 Ba (1 at 2.80, 2 at 3.08 and 1 at 3.41 Å)", "N3": "1 Re at 1.82 Å, 1 Tl at 2.53 Å and 4 Ba (3 at 2.77 to 2.99 and 1 at 3.39 Å)"}, "shortest_distances_of_other_pairs_Å": {"Ba–Re": 3.52}, "lowest_mixture_of_other_formulas": [{"formula": "Ba3ReN4", "space_group": "Pbca", "share_of_atoms": 0.5, "formation_energy_eV_per_atom": -0.973, "structure_is_by_analogy": true}, {"formula": "BaReN3", "space_group": "Pbcm", "share_of_atoms": 0.312, "formation_energy_eV_per_atom": -0.698, "structure_is_from": "our own calculations"}, {"formula": "Tl", "share_of_atoms": 0.125}, {"formula": "N2", "space_group": "Pa-3", "share_of_atoms": 0.062, "formation_energy_eV_per_atom": -0.016, "structure_is_from": "the Materials Project"}], "energy_above_that_mixture_meV_per_atom": -53}, "structure": {"cell": {"a": 6.206, "b": 6.122, "c": 8.515, "beta": 96.51}, "sites": [["Tl", "2e", 0.2436, 0.25, 0.2205], ["Ba", "2e", 0.7281, 0.25, 0.0087], ["Ba", "2e", 0.7466, 0.25, 0.5118], ["Re", "2e", 0.2741, 0.25, 0.7124], ["N", "2e", 0.0274, 0.25, 0.8027], ["N", "2e", 0.1959, 0.25, 0.4994], ["N", "4f", 0.4387, 0.0097, 0.7682]], "relaxed_in": "r²SCAN", "before_relaxation": {"source": "a calculated one from the Open Quantum Materials Database", "space_group": "P2_1/m", "cell": {"a": 6.303, "b": 6.092, "c": 8.455, "beta": 97.66}, "sites": [["Tl", "2e", 0.24, 0.25, 0.2182], ["Ba", "2e", 0.7312, 0.25, 0.0148], ["Ba", "2e", 0.7464, 0.25, 0.5167], ["Re", "2e", 0.2765, 0.25, 0.7149], ["N", "2e", 0.0427, 0.25, 0.8195], ["N", "2e", 0.1788, 0.25, 0.4997], ["N", "4f", 0.445, 0.0057, 0.7654]]}}, "notes_on_the_results": {"notes": ["Through its 3 N, Tl shares a face with 1 Ba, edges with 3 Ba, and corners with 3 Ba and 3 Re. Through its 7 N, Ba1 shares a face with 1 Ba, edges with 1 Tl, 5 Ba and 3 Re, and corners with 2 Tl, 8 Ba and 1 Re. Through its 9 N, Ba2 shares faces with 1 Tl, 3 Ba and 1 Re, edges with 2 Tl, 3 Ba and 3 Re, and corners with 1 Tl and 10 Ba. Through its 4 N, Re shares a face with 1 Ba, edges with 6 Ba, and corners with 3 Tl and 1 Ba.", "The formation energy is relative to hcp Tl, bcc Ba, hcp Re and N₂ molecules.", "The relaxed crystal is itself among the listed phases, one from OQMD.", "No moments survive from a start with parallel spins.", "The band gap is indirect, from a point near k = (0.16, 0.44, 0.06) to the zone-boundary point k = (0, 0, 0.5). The least direct gap lies at the zone-boundary point k = (0, 0, 0.5). Here k is in the reciprocal axes of the conventional cell."]}, "run_times": {"relaxation_and_ground_state": ["The learned potential PET-MAD, first guess at the structure, which DFT may not use (16 atoms): 12 s on 4 vCPUs (AMD EPYC).", "Our DFT code, r²SCAN single point, 2 runs (16 atoms): 11 s (24 k-points) and 29 s (36 k-points, spin-polarised) on 4 vCPUs (Intel Xeon).", "Our DFT code, r²SCAN single point (16 atoms, 120 k-points): 14 s on 16 vCPUs (Intel Xeon).", "Our DFT code, r²SCAN relaxation (16 atoms, 36 k-points, 7 steps): 10 s on 16 vCPUs (AMD EPYC).", "Our DFT code, r²SCAN single point with band energies, 2 runs (16 atoms, 36 k-points): 7 s (bands at 52 k-points) and 11 s (bands at 93 k-points) on 16 vCPUs.", "Our DFT code, r²SCAN single point with band energies, 2 runs (16 atoms, 36 k-points, bands at 30 k-points): 20 to 21 s each on 4 vCPUs (Intel Xeon).", "Our DFT code, r²SCAN+SOC single point with band energies (16 atoms, 24 k-points, bands at 14 k-points): 13 s on 16 vCPUs (AMD EPYC).", "Together these used 21 vCPU-minutes."]}}